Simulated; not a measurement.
{"formula": "SiC", "crystal": "3C-SiC", "space_group": "F-43m", "property": "how much a point defect lowers the lattice thermal conductivity", "of": {"defect": "Mo on C's site", "site": "4c (0.25, 0.25, 0.25)", "charge": 2, "unpaired_electrons": 0, "guest's_distance_from_that_site_in_r²SCAN_Å": 0.94, "masses_amu": {"Mo": 96.0, "C": 12.0}, "1e20_per_cm3_as_percent_of_the_atoms": 0.1}, "series": ["Defects on C's site in 3C-SiC, at a charge of +2, as scatterers of heat", "Mo on C's site in 3C-SiC, at each charge, as a scatterer of heat", "Mo on C's site in different crystals, at a charge of +2, as a scatterer of heat"], "method": {"programs": "VASP 6.6.1 for the forces, phono3py 4.13 for three-phonon scattering and the Boltzmann equation, FourPhonon 1.3 for four-phonon scattering, and our own scripts for the sum over the three lowest branches, isotope scattering (by Tamura's formula), relaxations, force constants and T-matrix", "steps": ["The defect's spin and starting structure were taken from a separate search of ours in VASP, among several structures. By that search's energies in r²SCAN, set against HSE06's band edges, this is its stable charge for Fermi levels from 0 to 1.34 eV above the valence-band top, in a gap of 2.23 eV.", "It was relaxed in r²SCAN in supercells of 64 and 216 sites, and from r²SCAN's structure in HSE06 and in PBEsol in 64, each at that method's own lattice constants, in a uniform background charge. Since one k-point can distort a defect in the small supercell, r²SCAN relaxed it there with 4 symmetric ones, and the force that one alone then leaves was taken out of the other two methods' relaxations. Its distances and stretching constants are given for the large supercell in r²SCAN, and for the small one in the other two.", "In each of those, force constants were calculated for the guest and its first neighbours, and for any far-moved or spin-bearing atoms and their neighbours, by moves of ±0.02 Å, with symmetry used for equivalent atoms. In r²SCAN's small supercell that was done for the nearest 20 atoms, out to about the second neighbours, and every method takes the outer ones' part from there. HSE06 and PBEsol take the change from the small supercell to the large one from r²SCAN. Further out, to about 8 Å, the change in the force constants comes from the defect's strain and the pure crystal's third-order constants.", "Each phonon's rate of scattering is the T-matrix's, which holds to all orders for one defect in an endless crystal (after Mingo and others, 2010). It's averaged over the defect's orientations, multiplied by the concentration, and added to the phonon's other rates. A rate that is given for a frequency is a weighted mean over the phonons within about 12% of it, each scaled to it as the fourth power (or within about 20% and as the square, for the pure crystal's). So near a sharp resonance it can be far from the rate at that very frequency. Mass and bonds interfere, so their separate parts don't add up to the whole. A resonance here is a frequency at which one scattering channel's phase shift rises through an odd multiple of π/2, where that channel scatters as strongly as it can. It may be sharp or very broad, and is counted only if the shift goes on by at least 0.1π before it falls back. The shifts are found with the crystal's spectrum smoothed over about 0.2% of its highest frequency, so a resonance that needs a sharper feature of that spectrum, such as a flat band's edge, isn't counted. In 200 tests on coarser grids of frequencies and wavevectors, 96% gave the same result within 3%. In the others the lowest resonance moved by up to 60%, or was found on only one grid.", "The pure crystal was relaxed in each method, at 0 K and with no thermal expansion. HSE06's was relaxed in r²SCAN with the hybrid's change in the forces and stress added, as found in a supercell of 64 atoms.", "Its harmonic force constants come from moving each atom by ±0.02 Å, in r²SCAN in a supercell of 216 atoms. HSE06's and PBEsol's are those, plus the method's own difference from r²SCAN in 64 atoms. Each supercell has one k-point, away from Γ, and a cutoff of 420 eV. The dipoles' long-range part has VASP's Born charges in PBEsol, and the electronic permittivity in r²SCAN from our DFT code. It's multiplied by 1.02 in HSE06 and 0.92 in PBEsol, as fitted to their distant force constants.", "Its third- and fourth-order constants were fitted to the forces in small, randomly shaken supercells, in r²SCAN and in PBEsol. HSE06 has no fit of its own. It takes r²SCAN's, with the third order multiplied by 1.02, the ratio of the two methods' cubic forces in one shaken supercell.", "The conductivity is the lattice's alone, with three-phonon, four-phonon and natural isotope scattering, and is a mean over directions unless one is named. Relaxation times were summed over a mesh of 29,791 wavevectors, except in the three lowest branches, which our own script summed over 6,000 distinct ones that crowd towards Γ. There the three- and four-phonon rates are interpolated, with the three-phonon ones near Γ calculated on meshes two and four times as fine. For longer waves than were calculated, both are taken to fall as the square of the frequency. What the full solution of the Boltzmann equation adds to the relaxation times' result was taken from a mesh of 9,261 wavevectors, and the tunnelling between branches was added."], "known_error": "This method missed our pass mark against measurements at 300 K. For 11 impurities that give few free carriers, r²SCAN's added thermal resistivity is typically off by a factor of 1.6, either way, where the mark was 1.5. The worst three are off by 2.5 to 3, and the conductivity itself typically by 22%. Of 21 pairs of their samples that differ clearly, 15 are in the right order. A twelfth impurity gave no result. It's much worse for dopants that give free carriers. For five in Si, 3C-SiC and GaN, the measured added resistivity is typically four times r²SCAN's, and can be far more, probably because the carriers' own scattering is left out. So these values aren't those of a crystal with that many free carriers. The change in the force constants is cut off beyond the nearest atoms, in every method alike. Against r²SCAN's own forces for a frozen sound wave, on ten dopants, that put the bonds' part of the scattering off by about 10% in the middle of the acoustic band, and by a typical factor of 1.5 (2.7 at worst) at the lowest frequencies tested, either way. Against published calculations of 12 defects, r²SCAN's added resistivity is within 40% for nine. For three shallow dopants it's about two to four times smaller than theirs, which we haven't explained."}, "results": {"r²SCAN": {"mean_conductivity_at_300_K_without_free_carriers_W_per_m_K": {"pure": 477, "1e17 per cm³": 472, "1e18 per cm³": 440, "1e19 per cm³": 318, "1e20 per cm³": 138, "1e21 per cm³": 38.7}, "defects_per_cm3_that_lower_it_by": {"a tenth": 1.4e+18, "half": 2.7e+19}, "with_1e20_defects_per_cm3": {"fall_at_300_K_percent": 71, "added_thermal_resistivity_at_300_K_m_K_per_kW": 5.1, "conductivity_at_300_K_with_part_of_the_scattering_W_per_m_K": {"the change of mass alone": 188, "the change of the bonds alone": 191}, "other_conductivities_W_per_m_K": {"at 200 K": {"pure": 921, "with_defects": 182}, "at 400 K": {"pure": 317, "with_defects": 115}, "at 600 K": {"pure": 190, "with_defects": 88.1}, "with boundaries that limit free paths to 20 nm, at 300 K": {"pure": 37.9, "with_defects": 25.9}, "with boundaries that limit free paths to 100 nm, at 300 K": {"pure": 115, "with_defects": 48.6}, "with boundaries that limit free paths to 1000 nm, at 300 K": {"pure": 282, "with_defects": 70.6}}, "below_which_half_of_the_heat_is_carried_by_relaxation_times_at_300_K": {"frequency_THz": {"pure": 5.7}, "free_path_nm": {"pure": 470}}, "mean_scattering_rates_of_phonons_at_300_K_per_ns": {"2 THz": {"by_the_defects": 1.6, "by_their_mass_alone": 0.72, "by_their_bonds_alone": 0.42, "in_the_pure_crystal": 1.9}, "3 THz": {"by_the_defects": 31, "by_their_mass_alone": 5.3, "by_their_bonds_alone": 2.9, "in_the_pure_crystal": 9.2}, "4 THz": {"by_the_defects": 480, "by_their_mass_alone": 31, "by_their_bonds_alone": 19, "in_the_pure_crystal": 8.1}, "6 THz": {"by_the_defects": 170, "by_their_mass_alone": 360, "by_their_bonds_alone": 180, "in_the_pure_crystal": 25}, "8 THz": {"by_the_defects": 190, "by_their_mass_alone": 96, "by_their_bonds_alone": 160, "in_the_pure_crystal": 28}, "12 THz": {"by_the_defects": 150, "by_their_mass_alone": 69, "by_their_bonds_alone": 130, "in_the_pure_crystal": 100}}}, "lowest_resonance": {"frequency_THz": 3.8}, "the_guest's_neighbours": [{"to": "3 Si", "distance_Å": 2.26, "stretching_constant_eV_per_Å2": 17.8}, {"to": "3 C", "distance_Å": 2.36, "stretching_constant_eV_per_Å2": 5.2}, {"to": "1 Si", "distance_Å": 2.7, "stretching_constant_eV_per_Å2": 3.8}], "C's_neighbours_in_the_pure_crystal": [{"to": "4 Si", "distance_Å": 1.89, "stretching_constant_eV_per_Å2": 10.0}], "principal_stiffnesses_against_moving_that_atom_alone_eV_per_Å2": {"Mo": [17.2, 32.3, 32.3], "C in the pure crystal": [25.4, 25.4, 25.4]}}, "HSE06": {"mean_conductivity_at_300_K_without_free_carriers_W_per_m_K": {"pure": 517, "1e17 per cm³": 512, "1e18 per cm³": 476, "1e19 per cm³": 337, "1e20 per cm³": 139, "1e21 per cm³": 38.1}, "defects_per_cm3_that_lower_it_by": {"a tenth": 1.3e+18, "half": 2.4e+19}, "with_1e20_defects_per_cm3": {"fall_at_300_K_percent": 73, "added_thermal_resistivity_at_300_K_m_K_per_kW": 5.3, "conductivity_at_300_K_with_part_of_the_scattering_W_per_m_K": {"the change of mass alone": 196, "the change of the bonds alone": 190}, "other_conductivities_W_per_m_K": {"at 200 K": {"pure": 986, "with_defects": 179}, "at 400 K": {"pure": 344, "with_defects": 117}, "at 600 K": {"pure": 207, "with_defects": 90.9}, "with boundaries that limit free paths to 20 nm, at 300 K": {"pure": 39.1, "with_defects": 26.7}, "with boundaries that limit free paths to 100 nm, at 300 K": {"pure": 121, "with_defects": 50.4}, "with boundaries that limit free paths to 1000 nm, at 300 K": {"pure": 305, "with_defects": 72.6}}, "below_which_half_of_the_heat_is_carried_by_relaxation_times_at_300_K": {"frequency_THz": {"pure": 5.8}, "free_path_nm": {"pure": 510}}, "mean_scattering_rates_of_phonons_at_300_K_per_ns": {"2 THz": {"by_the_defects": 1.9, "by_their_mass_alone": 0.72, "by_their_bonds_alone": 0.51, "in_the_pure_crystal": 1.9}, "3 THz": {"by_the_defects": 57, "by_their_mass_alone": 5.3, "by_their_bonds_alone": 3.9, "in_the_pure_crystal": 8.5}, "4 THz": {"by_the_defects": 300, "by_their_mass_alone": 31, "by_their_bonds_alone": 34, "in_the_pure_crystal": 7.4}, "6 THz": {"by_the_defects": 180, "by_their_mass_alone": 350, "by_their_bonds_alone": 140, "in_the_pure_crystal": 22}, "8 THz": {"by_the_defects": 190, "by_their_mass_alone": 95, "by_their_bonds_alone": 160, "in_the_pure_crystal": 28}, "12 THz": {"by_the_defects": 150, "by_their_mass_alone": 67, "by_their_bonds_alone": 130, "in_the_pure_crystal": 91}}}, "lowest_resonance": {"frequency_THz": 3.6}, "the_guest's_neighbours": [{"to": "3 Si", "distance_Å": 2.25, "stretching_constant_eV_per_Å2": 18.3}, {"to": "3 C", "distance_Å": 2.34, "stretching_constant_eV_per_Å2": 5.7}, {"to": "1 Si", "distance_Å": 2.71, "stretching_constant_eV_per_Å2": 4.1}], "C's_neighbours_in_the_pure_crystal": [{"to": "4 Si", "distance_Å": 1.88, "stretching_constant_eV_per_Å2": 10.5}], "principal_stiffnesses_against_moving_that_atom_alone_eV_per_Å2": {"Mo": [17.8, 32.2, 32.2], "C in the pure crystal": [26.1, 26.1, 26.1]}}, "PBEsol": {"mean_conductivity_at_300_K_without_free_carriers_W_per_m_K": {"pure": 463, "1e17 per cm³": 458, "1e18 per cm³": 424, "1e19 per cm³": 302, "1e20 per cm³": 128, "1e21 per cm³": 36.3}, "defects_per_cm3_that_lower_it_by": {"a tenth": 1.3e+18, "half": 2.4e+19}, "with_1e20_defects_per_cm3": {"fall_at_300_K_percent": 72, "added_thermal_resistivity_at_300_K_m_K_per_kW": 5.6, "conductivity_at_300_K_with_part_of_the_scattering_W_per_m_K": {"the change of mass alone": 178, "the change of the bonds alone": 175}, "other_conductivities_W_per_m_K": {"at 200 K": {"pure": 892, "with_defects": 169}, "at 400 K": {"pure": 306, "with_defects": 106}, "at 600 K": {"pure": 182, "with_defects": 81.2}, "with boundaries that limit free paths to 20 nm, at 300 K": {"pure": 37.5, "with_defects": 25.5}, "with boundaries that limit free paths to 100 nm, at 300 K": {"pure": 113, "with_defects": 47.6}, "with boundaries that limit free paths to 1000 nm, at 300 K": {"pure": 279, "with_defects": 68.4}}, "below_which_half_of_the_heat_is_carried_by_relaxation_times_at_300_K": {"frequency_THz": {"pure": 5.5}, "free_path_nm": {"pure": 510}}, "mean_scattering_rates_of_phonons_at_300_K_per_ns": {"2 THz": {"by_the_defects": 2.1, "by_their_mass_alone": 0.85, "by_their_bonds_alone": 0.52, "in_the_pure_crystal": 2.6}, "3 THz": {"by_the_defects": 60, "by_their_mass_alone": 6.6, "by_their_bonds_alone": 4.0, "in_the_pure_crystal": 8.7}, "4 THz": {"by_the_defects": 300, "by_their_mass_alone": 43, "by_their_bonds_alone": 35, "in_the_pure_crystal": 7.2}, "6 THz": {"by_the_defects": 140, "by_their_mass_alone": 290, "by_their_bonds_alone": 130, "in_the_pure_crystal": 25}, "8 THz": {"by_the_defects": 180, "by_their_mass_alone": 82, "by_their_bonds_alone": 170, "in_the_pure_crystal": 32}, "12 THz": {"by_the_defects": 160, "by_their_mass_alone": 79, "by_their_bonds_alone": 140, "in_the_pure_crystal": 100}}}, "lowest_resonance": {"frequency_THz": 3.6}, "the_guest's_neighbours": [{"to": "3 Si", "distance_Å": 2.26, "stretching_constant_eV_per_Å2": 16.9}, {"to": "3 C", "distance_Å": 2.32, "stretching_constant_eV_per_Å2": 5.5}, {"to": "1 Si", "distance_Å": 2.72, "stretching_constant_eV_per_Å2": 3.4}], "C's_neighbours_in_the_pure_crystal": [{"to": "4 Si", "distance_Å": 1.89, "stretching_constant_eV_per_Å2": 10.1}], "principal_stiffnesses_against_moving_that_atom_alone_eV_per_Å2": {"Mo": [15.2, 31.0, 31.0], "C in the pure crystal": [24.3, 24.3, 24.3]}}}, "agreement": "At 300 K, 1e20 of these defects per cm³ lower the mean conductivity by 71% in r²SCAN, 73% in HSE06 and 72% in PBEsol. So the methods agree closely on the added resistivity, whose largest value is 1.10 times the smallest. Beside that of the C that it replaces, the guest's mean stiffness is 8% higher in r²SCAN, 5% higher in HSE06 and 6% higher in PBEsol. In every method the changes of mass and of the bonds scatter about equally. The lowest resonance is at 3.8 THz in r²SCAN, 3.6 THz in HSE06 and 3.6 THz in PBEsol.", "structure": {"host": {"cell_in_Å": {"r²SCAN": {"a": 4.354}, "HSE06": {"a": 4.344}, "PBEsol": {"a": 4.358}}, "sites_in_r²SCAN": [["Si", "4a", 0.0, 0.0, 0.0], ["C", "4c", 0.25, 0.25, 0.25]], "starting_structure": "a measured one from the Crystallography Open Database"}, "the_guest's_place_in_r²SCAN_as_fractions_of_the_cell": [0.375, 0.375, 0.375], "nearby_atoms_in_r²SCAN_in_Å_from_the_guest_with_x_along_a_and_y_in_the_plane_of_a_and_b": [["Mo", 0.0, 0.0, 0.0], ["Si", 0.73, 0.73, -2.01], ["Si", 0.73, -2.01, 0.73], ["Si", -2.01, 0.73, 0.73], ["C", 1.62, 1.62, -0.54], ["C", 1.62, -0.54, 1.62], ["C", -0.54, 1.62, 1.62], ["Si", -1.56, -1.56, -1.56], ["Si", 2.78, 0.54, 0.54], ["Si", 0.54, 0.54, 2.78], ["Si", 0.54, 2.78, 0.54], ["C", -0.57, 1.71, -2.81], ["C", -0.57, -2.81, 1.71], ["C", 1.71, -2.81, -0.57], ["C", 1.71, -0.57, -2.81], ["C", -2.81, 1.71, -0.57], ["C", -2.81, -0.57, 1.71]]}, "notes": {"on all the methods": ["These values are for this defect alone, spread at random, with no clusters or precipitates. The higher concentrations may be far more than the crystal can dissolve.", "A charged defect comes with free carriers or with other defects that balance its charge, and their own scattering is left out, as is any heat that carriers conduct. For a shallow dopant, the free carriers can scatter more than the dopant does.", "The charge's pull on the ions is included only within the supercell. In 16 tests in r²SCAN, carrying it on to 11 Å by Coulomb's law typically raised the added resistivity by about 10% (from −4 to +21%), so it's probably a little low here, unless other charges screen that pull. The rates at the lowest frequencies typically rose by half, and at most nearly threefold, while some others fell. In 56 more tests it moved the lowest resonance by over 10% in about a tenth, and at most by a factor of two.", "In r²SCAN the guest has moved 0.9 Å off the site of the C that it replaces, so it isn't a plain substitution.", "Spin–orbit coupling is left out.", "In r²SCAN, the added resistivity at 1e20 per cm³ changes by 7.7% without the finest mesh of wavevectors, by relaxation times, and by 0.5% if the second neighbours' own force constants come from the strain alone.", "In the small supercell, one k-point leaves a force of up to 0.23 eV/Å in r²SCAN on the structure that was relaxed with several. So the defect feels its periodic images strongly there, and the other methods' differences from r²SCAN are less sure.", "The pure crystal's own force constants and scattering rates were calculated once beforehand, in 93 core-hours, which the runs below leave out.", "VASP prints its BRMIX warning once in a charged cell's first, rough run, since that starts from neutral atoms' density. That one is harmless."], "on r²SCAN": ["Left free, it lost some of the symmetry of r²SCAN's structure in the small supercell, but gained only 1 meV by that. The single k-point lacks that symmetry too and is the likely cause, so it was relaxed again with the symmetry held, and that is the structure used."]}, "run_times": ["r²SCAN relaxation in VASP, 3 runs (64 to 216 atoms): 348 to 1,054 s each on 32 vCPUs (AMD EPYC).", "r²SCAN relaxation in VASP (64 atoms): 44 s on 16 vCPUs (AMD EPYC).", "r²SCAN force constants in VASP (64 atoms): 920 s on 16 vCPUs (AMD EPYC).", "the change in the force constants, and the supercell's stability, 4 runs: 2 to 3 s each on 4 vCPUs (AMD EPYC).", "r²SCAN force constants in VASP, 5 runs (216 atoms): 642 to 3,315 s each on 32 vCPUs (AMD EPYC, Intel Xeon).", "the T-matrix, and the Boltzmann equation in phono3py, 3 runs: 386 to 462 s each on 16 vCPUs (AMD EPYC).", "the scattering's phase shifts, for any resonances, 3 runs: 74 to 80 s each on 16 vCPUs (AMD EPYC, Intel Xeon).", "HSE06 relaxation in VASP (64 atoms): 235 s on 16 vCPUs (AMD EPYC).", "HSE06 force constants in VASP (64 atoms): 1,498 s on 16 vCPUs (AMD EPYC).", "PBEsol relaxation in VASP (64 atoms): 64 s on 16 vCPUs (AMD EPYC).", "PBEsol force constants in VASP (64 atoms): 207 s on 16 vCPUs (Intel Xeon)."]}